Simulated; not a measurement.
{"formula": "Mo3Cr3B4", "space_group": "Amm2", "property": "orbital make-up of the electronic states", "method": {"name": "r²SCAN, with Löwdin's projections of the states", "program": "our DFT code", "known_error": "In our tests on 61 crystals, our DFT code and VASP agreed within 0.05 eV on a centre and 1 point on a share nine times in ten, but another choice of orbitals often changes a share by 10 to 60% of itself, and typically moves a centre by 0.1 eV, or by 0.3 for an early metal's d and 0.7 for a metal's p."}, "notes": ["Our DFT code projects the states on free atoms' orbitals, made orthogonal by Löwdin's method, and our own script averages over energy, so counts and shares are approximate.", "A shell's centre is the mean energy of the middle 80% of its filled states, over all its element's atoms, and its marks are the means around their 10% and 90% points. Its count includes its share of the bonds, so a formally empty shell has one too.", "Energies are from the Fermi level, and states are counted down to −17 eV. A shell may have gaps between its marks, so its centre is a mean and needn't be a level. Weight in a distant band can pull a mark far out, and the centre too.", "Densities of states are of both spins, and are converged to about 5%, except beside narrow peaks and in dips. Those at the Fermi level are averaged over about 0.1 eV, so beside a steep edge they take in its tail.", "The rest of the states lies in shells that aren't named, such as most elements' outer s, or in no orbital, as between the atoms. Most metals' empty p shells aren't projected on, so their neighbours' counts and shares take in part of that weight.", "The remaining notes are on the crystal's structure and ground state.", "r²SCAN puts the magnetic metals Cr, Fe and Co too low in energy beside many of their compounds, so one that has been made can seem unstable, most of all where that element is among its competing phases.", "r²SCAN can give a metal moments that are too large, or that the real one lacks, and can choose the wrong order."], "caution": "The crystal's structure or ground state is in some doubt; see the notes after the results.", "values": {"filled_shells": {"Mo 4d": {"electrons_per_atom": 5.1, "centre_eV": -3.78, "lower_mark_eV": -7.4, "upper_mark_eV": -1.2}, "Cr 3d": {"electrons_per_atom": 5.0, "centre_eV": -2.53, "lower_mark_eV": -5.4, "upper_mark_eV": -0.4}, "B 2p": {"electrons_per_atom": 2.5, "centre_eV": -4.59, "lower_mark_eV": -8.0, "upper_mark_eV": -2.2}}, "states_at_the_fermi_level_per_eV_per_atom": 0.5, "mean_states_per_eV_per_atom_in_ranges_from_the_fermi_level": {"−1.5 to 0 eV": 0.44, "−0.3 to 0 eV": 0.55, "0 to 0.3 eV": 0.62, "0 to 1.5 eV": 0.74}, "shares_at_the_fermi_level_percent": {"Cr 3d": 59, "Mo 4d": 31, "B 2p": 7, "the rest": 3}, "states_at_the_fermi_level_per_eV_per_atom_of_its_element": {"Mo 4d": 0.52, "Cr 3d": 0.98, "B 2p": 0.083}}, "structure": {"cell": {"a": 3.101, "b": 8.149, "c": 8.1}, "sites": [["Mo", "2a", 0, 0, 0], ["Mo", "4d", 0, 0.1775, 0.3261], ["Cr", "2a", 0, 0, 0.6472], ["Cr", "4e", 0.5, 0.2484, 0.5754], ["B", "2b", 0.5, 0, 0.2117], ["B", "2b", 0.5, 0, 0.4461], ["B", "4e", 0.5, 0.1111, 0.8178]], "relaxed_in": "r²SCAN", "starting_structure": "a calculated one from the Alexandria database"}, "ground_state": {"method": "r²SCAN", "program": "our DFT code", "energy_above_hull_meV_per_atom": 32, "magnetic_order": "antiferromagnetic"}, "notes_on_the_results": {"notes": ["Within 1.5 eV of the Fermi level the density of states, per eV and atom and averaged over about 0.1 eV, is highest (0.99) at +0.90 eV. Within 1.5 eV of the Fermi level it is lowest (0.31) at −1.30 eV.", "The remaining notes are on the crystal's structure and ground state.", "Learned potentials relaxed some other structures of this formula and put them higher, and DFT didn't calculate them, so one may still be lower."]}, "run_times": {"this_property": ["Our DFT code, r²SCAN single point with density of states (20 atoms, 275 k-points, 1,344-point k-mesh for the density of states, spin-polarised): 2.2 min on 16 vCPUs (AMD EPYC)."]}}